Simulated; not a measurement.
{"formula": "K4U3PuSe8", "space_group": "R-3m", "property": "a calculation that gave no result", "of": {"calculation": "relaxation and ground state"}, "method": {"name": "r²SCAN+rVV10", "program": "dft"}, "structure": {"left_out_as_possibly_compressed": true, "relaxed_in": null, "starting_structure": "a calculated one from the Alexandria database"}, "notes_on_the_results": {"notes": ["It was stopped before it finished."]}, "run_times": {"relaxation_and_ground_state": ["The learned potential PET-OMat, first guess at the structure, which DFT may not use (16 atoms): 8 s on 4 vCPUs (Intel Xeon).", "r²SCAN+rVV10 single point (16 atoms, 25 k-points, spin-polarised): 99 s on 4 vCPUs (AMD EPYC).", "r²SCAN+rVV10 single point, 11 runs (spin-polarised): from 77 s (16 atoms, 100 k-points, light settings) to 27 min (32 atoms, 64 k-points, light settings) on 16 vCPUs (Intel Xeon), summing to 97 min.", "r²SCAN+rVV10 single point, 2 runs (32 atoms, 64 k-points, spin-polarised, light settings): 47 to 58 min each on 32 vCPUs (Intel Xeon).", "r²SCAN+rVV10 relaxation, 3 runs (16 atoms, spin-polarised): from 9.3 min (108 k-points, 6 steps) to 11 min (8×8×8 k-mesh, 4 steps) on 16 vCPUs (Intel Xeon), summing to 31 min.", "r²SCAN+rVV10 relaxation (32 atoms, 50 k-points, spin-polarised, 5 steps): 2.9 h on 32 vCPUs (Intel Xeon).", "r²SCAN+rVV10 single point, with its SCF unconverged, 2 runs (32 atoms, 64 k-points, spin-polarised, light settings): 29 to 52 min each on 16 vCPUs (Intel Xeon).", "r²SCAN+rVV10 single point, with its SCF unconverged, 2 runs (32 atoms, 256 k-points, spin-polarised): 46 to 62 min each on 32 vCPUs (Intel Xeon).", "r²SCAN+rVV10 relaxation, with its SCF unconverged (32 atoms, 50 k-points, spin-polarised): 19 min on 16 vCPUs (Intel Xeon).", "r²SCAN+rVV10 single point, out of memory (32 atoms, 256 k-points, spin-polarised): 4 s on 32 vCPUs (Intel Xeon).", "Together these used 266 vCPU-hours."]}}